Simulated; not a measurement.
{"formula": "Sr3Ga3Al", "space_group": "C2/m", "property": "plasma frequency and Fermi velocity", "method": {"name": "r²SCAN", "program": "The DFT code and BoltzTraP2 26.3.1", "known_error": "In our tests on 28 metals, its plasma frequencies missed the measured ones by 13% in the median and were mostly too high, most of all in the magnets Fe and FeSn, at 1.7 and 2.6 times the measured."}, "notes": ["BoltzTraP2 interpolated the bands from 1101 irreducible k-points. The sums over the Fermi surface are at 300 K, without spin–orbit coupling. The plasma frequency is Drude's, unscreened. All electrons are taken to have one mean free path λ, which isn't calculated. Correlations that make electrons heavier are left out."], "structure": {"cell": {"a": 11.397, "b": 4.762, "c": 15.466, "beta": 111.15}, "sites": [["Sr", "4i", 0.0333, 0, 0.3838], ["Sr", "4i", 0.1058, 0, 0.9215], ["Sr", "4i", 0.2501, 0, 0.2306], ["Ga", "4i", 0.3651, 0, 0.4647], ["Ga", "4i", 0.405, 0, 0.9234], ["Ga", "4i", 0.4471, 0, 0.7683], ["Al", "4i", 0.2598, 0, 0.6016]], "relaxed_in": "r²SCAN", "starting_structure": "a calculated one from the Alexandria database"}, "values": {"plasma_frequency_eV": 2.05, "rms_fermi_velocity_1e5_m_per_s": 3.1, "resistivity_times_mean_free_path_1e-16_ohm_m2": 39.8, "lowest_plasma_frequency_eV": 1.54, "highest_plasma_frequency_eV": 2.65, "resistivity_times_mean_free_path_along_best_axis_1e-16_ohm_m2": 25.3, "resistivity_times_mean_free_path_along_worst_axis_1e-16_ohm_m2": 62.3}, "ground_state": {"method": "r²SCAN", "program": "dft", "energy_above_hull_meV_per_atom": 27, "magnetic_order": "none"}, "notes_on_the_results": {"notes": ["The plasma frequency is 2.65 eV along b, 1.81 at 4° from the normal to the bc plane and 1.54 at 4° from c, with a root mean square of 2.05. On their own k-mesh, these sums have 0.47 states per eV and atom at the Fermi level.", "The resistivity times λ is 25.3 × 10⁻¹⁶ Ω m² along b, 50.4 at 9° from the normal to the bc plane and 62.3 at 9° from c, with a harmonic mean of 39.8."]}, "run_times": {"this_property": ["r²SCAN single point with band energies, 7 runs (14 atoms, 144 k-points): from 17 s (bands at 64 k-points) to 57 s (bands at 1,101 k-points) on 16 vCPUs (AMD EPYC), summing to 4.5 min.", "BoltzTraP2, band interpolation and Boltzmann transport, 4 runs (14 atoms, 8 bands): from 2 s (64 irreducible k-points) to 6 s (1,101 irreducible k-points) on 4 vCPUs (AMD EPYC), summing to 13 s.", "Together these used 73 vCPU-minutes."]}}